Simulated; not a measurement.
{"formula": "BaSr4Fe5O15", "space_group": "Cmmm", "property": "orbital make-up of the electronic states", "method": {"name": "r²SCAN+U (U = 2.5 eV on Fe), with Löwdin's projections of the states", "program": "our DFT code", "known_error": "In our tests on eleven compounds of Cr to Ni, VASP's U, which acts on other orbitals than our DFT code's, gave the d states 1 to 9 points more of the valence edge, in one made the lowest empty state another band's, and moved the d states' centre up by up to 0.4 eV and the anion's p down by up to 0.6 in the five where those were compared, while another choice of orbitals often changes a share by 10 to 60% of itself."}, "notes": ["Our DFT code projects the states on free atoms' orbitals, made orthogonal by Löwdin's method, and our own script averages over energy, so counts and shares are approximate.", "A shell's centre is the mean energy of the middle 80% of its filled states, over all its element's atoms, and its marks are the means around their 10% and 90% points. Its count includes its share of the bonds, so a formally empty shell has one too.", "What a shell has below the lowest energy that is counted, as in the 2s bands of N, O and F, is left out, so its count can be short.", "Energies are from the Fermi level, and states are counted down to −12 eV, or −17 for Ba 5p. A shell may have gaps between its marks, so its centre is a mean and needn't be a level. Weight in a distant band can pull a mark far out, and the centre too.", "The U lowers the filled states of the shell that it acts on and raises the empty ones, so these figures depend on its size.", "Densities of states are of both spins, and are converged to about 5%, except beside narrow peaks and in dips. Those at the Fermi level are averaged over about 0.1 eV, so beside a steep edge they take in its tail.", "The rest of the states lies in shells that aren't named, such as most elements' outer s, or in no orbital, as between the atoms. Most metals' empty p shells aren't projected on, so their neighbours' counts and shares take in part of that weight.", "The empty d shells of Ba and Sr are projected on for the shares, and not for the counts.", "The d shells of Ba and Sr are wide enough to take in part of the neighbours' states, so their weight at the Fermi level can be too high.", "These states are calculated without spin–orbit coupling, which would split Ba 5p.", "The remaining notes are on the crystal's structure and ground state.", "r²SCAN+U can choose the wrong magnetic order, or give one to a crystal that really has none."], "caution": "The crystal's structure or ground state is in some doubt; see the notes after the results.", "structure": {"cell": {"a": 5.481, "b": 27.391, "c": 3.87}, "sites": [["Ba", "2a", 0, 0, 0], ["Sr", "4i", 0, 0.2005, 0], ["Sr", "4i", 0, 0.3989, 0], ["Fe", "2c", 0.5, 0, 0.5], ["Fe", "4j", 0, 0.1014, 0.5], ["Fe", "4j", 0, 0.2996, 0.5], ["O", "2b", 0.5, 0, 0], ["O", "4f", 0.25, 0.25, 0.5], ["O", "4i", 0, 0.1028, 0], ["O", "4i", 0, 0.2995, 0], ["O", "8q", 0.2453, 0.4478, 0.5], ["O", "8q", 0.2497, 0.3489, 0.5]], "relaxed_in": "r²SCAN+U (U = 2.5 eV on Fe)", "starting_structure": "a calculated one from the Materials Project"}, "values": {"filled_shells": {"Ba 5p": {"electrons_per_atom": 5.9, "centre_eV": -10.2, "lower_mark_eV": -10.5, "upper_mark_eV": -7.6}, "Fe 3d": {"electrons_per_atom": 5.6, "centre_eV": -6.03, "lower_mark_eV": -7.4, "upper_mark_eV": -2.4}, "O 2p": {"electrons_per_atom": 5.1, "centre_eV": -2.51, "lower_mark_eV": -5.6, "upper_mark_eV": -0.8}}, "states_at_the_fermi_level_per_eV_per_atom": 0.12, "mean_states_per_eV_per_atom_in_ranges_from_the_fermi_level": {"−1.5 to 0 eV": 0.7, "−0.3 to 0 eV": 0.21, "0 to 0.3 eV": 0.11, "0 to 1.5 eV": 0.14}, "shares_at_the_fermi_level_percent": {"O 2p": 76, "Fe 3d": 18, "the rest": 5}, "states_at_the_fermi_level_per_eV_per_atom_of_its_element": {"Ba 5d": 0.002, "Sr 4d": 0.002, "Fe 3d": 0.11, "O 2p": 0.16}}, "ground_state": {"method": "r²SCAN+U", "program": "our DFT code", "energy_above_hull_meV_per_atom": 12, "magnetic_order": "ferromagnetic"}, "notes_on_the_results": {"notes": ["Within 1.5 eV of the Fermi level the density of states, per eV and atom and averaged over about 0.1 eV, is highest (1.21) at −1.35 eV. It stays above half of that from −2.78 to −0.63 eV, which reaches beyond those 1.5 eV. Within 1.5 eV of the Fermi level it is lowest (0.091) at +0.85 eV.", "The remaining notes are on the crystal's structure and ground state.", "The crystal's relaxation began in space group Immm with 50 atoms in the primitive cell, and ended within 0.03 Å of the higher symmetry of space group Cmmm.", "The electrons with a U may settle in several states, and this is the lowest that a search found in this cell.", "The crystal comes out as a metal with its U, which suits insulators: a U favours moments, and an order of charges or orbitals that would open a gap can be missed."]}, "run_times": {"this_property": ["Our DFT code, r²SCAN+U single point with density of states (50 atoms, 7×7×7 k-mesh, 12×12×12 k-mesh for the density of states, spin-polarised): 20 min on 16 vCPUs (AMD EPYC).", "Our DFT code, r²SCAN+U single point with density of states (50 atoms, 7×7×7 k-mesh, 12×12×12 k-mesh for the density of states, spin-polarised): 10 min on 32 vCPUs (AMD EPYC).", "Together these used 11 vCPU-hours.", "Of these, the runs added for the analysis of the shells (methods run: r²SCAN+U) used 5.4 vCPU-hours.", "Of these, the runs added for the analysis of the Fermi level (methods run: r²SCAN+U) used 5.5 vCPU-hours.", "A calculation may also rest on runs that weren't added for it."]}}